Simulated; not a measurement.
{"formula": "V4Co5As5", "space_group": "I-4", "property": "lattice thermal conductivity", "of": {"temperature_K": 600}, "method": {"name": "the phonons' Boltzmann equation with three-phonon, four-phonon and isotope scattering, and wave-like tunnelling between branches, on forces from r²SCAN", "program": "The DFT code, phono3py 4.13 and FourPhonon 1.3, with our own scripts for the force constants", "known_error": "In our test of r²SCAN near 300 K on 44 crystals that are bonded in three dimensions, it lay typically 13% above single crystals' measured values and 50% above polycrystals', and one in ten was off by a factor of 2."}, "notes": ["The crystal is taken as perfectly ordered, and any mixing of its elements on one kind of site, as in a solid solution, would usually lower the conductivity, and greatly if their masses differ widely.", "The conductivity is a mean over directions, for the perfect lattice as it is at 0 K, whether or not that survives to this temperature.", "The force constants were fitted to the forces in 100 randomly displaced supercells, with Born charges found by perturbation theory with r²SCAN.", "The strongest bonds set the cubic forces' share, which says little of a loosely held atom.", "The carriers' medians are weighted by the heat that each mode carries, and that of the free path needn't be the product of the other two. These medians follow whichever modes still carry the heat, so more scattering can raise them.", "Branches are counted from the lowest at each wavevector.", "The phonons' mesh has 450 wavevectors, and a listed mode's share of the heat is that of all its equivalent wavevectors together. The modes nearest Γ also stand for the longer waves that the mesh misses, so their shares, and those of the lowest frequencies, depend on the mesh.", "Tunnelling between branches is in the conductivity, and is left out of the shares of the heat and of the medians.", "An element's sites are numbered in the order in which the structure lists them.", "Wavevectors q are in the reciprocal axes of the conventional cell."], "values": {"conductivity_W_per_m_K": 8.6, "conductivity_by_axis_W_per_m_K": {"a": 8.4, "b": 8.4, "c": 9.0}, "isotopically_pure_conductivity_W_per_m_K": 8.6, "conductivity_in_100_nm_grains_W_per_m_K": 5.7, "conductivity_by_axis_within_one_100_nm_grain_W_per_m_K": {"a": 5.5, "b": 5.5, "c": 6.1}, "frequency_below_which_heat_is_carried_in_100_nm_grains_cm-1": {"50%": 94, "90%": 203}, "percent_of_heat_by_the_lowest_three_branches_in_100_nm_grains": 71, "lattice_thermal_diffusivity_mm2_per_s": 3.1, "isochoric_heat_capacity_MJ_per_m3_K": 2.81, "heat_carriers": {"median_free_path_nm": 41, "median_speed_km_per_s": 3.4, "median_lifetime_ps": 9.7, "percent_of_heat_capacity_that_carries_half_the_heat": 1.0}, "frequency_below_which_heat_is_carried_cm-1": {"50%": 78, "90%": 167}, "percent_of_heat_by_frequency_cm-1": {"0 to 50": 27, "50 to 75": 21, "75 to 100": 20, "100 to 125": 14, "125 to 150": 6, "150 to 175": 3, "175 to 200": 2, "200 to 225": 2, "225 to 250": 1, "over 250": 4}, "percent_of_heat_by_branch": {"1": 24, "2": 28, "3": 27, "4": 3, "5": 3, "6": 2, "7 to 42": 13}, "modes_that_carry_the_most_heat": [{"branch": 3, "at": "q = (1/5, 0, 1/9)", "equivalent_wavevectors": 8, "frequency_cm-1": 66, "speed_km_per_s": 6.1, "lifetime_ps": 16, "percent_of_heat": 4.3}, {"branch": 3, "at": "q = (1/5, 0, 0)", "equivalent_wavevectors": 4, "frequency_cm-1": 48, "speed_km_per_s": 6.1, "lifetime_ps": 27, "percent_of_heat": 4.3}, {"branch": 2, "at": "q = (1/5, 0, 0)", "equivalent_wavevectors": 4, "frequency_cm-1": 28, "speed_km_per_s": 3.6, "lifetime_ps": 58, "percent_of_heat": 3.3}, {"branch": 2, "at": "q = (1/5, 0, 1/9)", "equivalent_wavevectors": 8, "frequency_cm-1": 37, "speed_km_per_s": 3.5, "lifetime_ps": 35, "percent_of_heat": 3.1}, {"branch": 3, "at": "q = (1/5, 1/5, 1/9)", "equivalent_wavevectors": 8, "frequency_cm-1": 81, "speed_km_per_s": 5.9, "lifetime_ps": 13, "percent_of_heat": 2.8}, {"branch": 1, "at": "q = (1/5, 0, 0)", "equivalent_wavevectors": 4, "frequency_cm-1": 27, "speed_km_per_s": 3.5, "lifetime_ps": 48, "percent_of_heat": 2.5}, {"branch": 3, "at": "q = (0, 0, 1/9)", "equivalent_wavevectors": 2, "frequency_cm-1": 42, "speed_km_per_s": 6.1, "lifetime_ps": 33, "percent_of_heat": 2.2}, {"branch": 3, "at": "q = (1/5, 1/5, 0)", "equivalent_wavevectors": 4, "frequency_cm-1": 68, "speed_km_per_s": 6.0, "lifetime_ps": 16, "percent_of_heat": 2.1}], "heat_capacity_weighted_anharmonic_linewidth_percent_of_frequency": 0.77, "cubic_forces_at_classical_thermal_displacements_percent_of_harmonic": 18, "four_phonon_percent_of_heat_carrying_phonons_scattering": 4, "tunnelling_percent_of_conductivity": 3}, "structure": {"cell": {"a": 8.567, "c": 5.46}, "sites": [["V", "8g", 0.0986, 0.201, 0.2541], ["Co", "2a", 0, 0, 0], ["Co", "8g", 0.1066, 0.7109, 0.4824], ["As", "2c", 0, 0.5, 0.25], ["As", "8g", 0.0922, 0.2115, 0.7551]], "relaxed_in": "r²SCAN", "starting_structure": "a calculated one from the Open Quantum Materials Database"}, "ground_state": {"method": "r²SCAN", "program": "dft", "energy_above_hull_meV_per_atom": 0, "magnetic_order": "none"}, "notes_on_the_results": {"notes": ["The conductivity would be 5% higher without four-phonon scattering, and unchanged in the relaxation-time approximation.", "Our own correction for the longest sound waves, which phono3py's mesh samples poorly, gives 13% of the conductivity.", "The grains' walls are taken to scatter every phonon. The conductivity in grains includes 0.31 W/(m K) of tunnelling, which was calculated again with the walls' scattering added to the modes' widths. The values by axis within one grain include tunnelling.", "Tunnelling isn't calculated again for the mean values without four-phonon scattering and with one isotope of each element, but is held at 0.30 W/(m K).", "By the fitted force constants, the lowest optical mode at Γ is 141 cm⁻¹, with 72% of its kinetic energy on As (42% on As2 and 30% on As1) and 23% on Co (23% on Co2); and the lowest mode of the waves that double the cell, at q = (1/2, 1/2, 0), is 83 cm⁻¹, moving the atoms mostly perpendicular to c, with 45% of its kinetic energy on As (43% on As2), 33% on Co (20% on Co2 and 13% on Co1) and 22% on V. A mode can be low because its atoms are heavy, so these shares needn't show which atom is held most loosely.", "A separate calculation of its harmonic spectrum, by frozen waves, found no imaginary mode at its own wavevectors.", "The remaining notes are on the crystal's structure and ground state.", "At its size, the gap in r²SCAN is typically 20 to 40% too narrow, by our tests, and can be under half the real one."]}, "run_times": {"this_property": ["Drawing of randomly displaced supercells: 2 s on 4 vCPUs (AMD EPYC).", "r²SCAN single point, 94 runs: from 10 s (42 atoms, 12 k-points) to 2.4 min (70 atoms, 3×3×3 k-mesh) on 16 vCPUs, summing to 48 min.", "r²SCAN single point, 10 runs (42 atoms): from 29 s to 71 s (both of those: 2×2×2 k-mesh) on 4 vCPUs (Intel Xeon), summing to 8.3 min.", "r²SCAN DFPT permittivity and Born charges with their ground state (14 atoms, 108 k-points, further k-points of its own for the field's response): 58 s on 16 vCPUs (Intel Xeon).", "phono3py and FourPhonon, phonon Boltzmann transport with three-phonon scattering and randomly sampled four-phonon processes, after a fit of force constants to given forces (14 atoms, 450 three-phonon q-points): 4.2 min on 16 vCPUs (AMD EPYC).", "Together these used 15 vCPU-hours."]}}